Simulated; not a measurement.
{"formula": "Mg3IO6", "space_group": "R-3", "property": "band gap", "method": {"name": "HSE06, without phonons or spin–orbit coupling, but for the values that name the coupling", "program": "dft", "known_error": "In our tests on 150 semiconductors to which it gave 1 to 4 eV, HSE06 missed the measured gap by 0.3 eV on average, and was up to about 1 eV too narrow in ionic ones."}, "notes": ["HSE06's band edges were sought on its k-mesh, at points where the ground state's bands lie at or near their edges, and where its own levels pointed to a narrower gap. So a place that symmetry doesn't fix is usually taken from those bands, and is only rough.", "The change that spin–orbit coupling makes to the gap is from HSE06 made self-consistent with it.", "Coordinates of k are in the reciprocal axes of the conventional cell."], "structure": {"cell": {"a": 8.682, "c": 10.703}, "sites": [["Mg", "18f", 0.0317, 0.251, 0.216], ["I", "3a", 0, 0, 0], ["I", "3b", 0, 0, 0.5], ["O", "18f", 0.0177, 0.1906, 0.8729], ["O", "18f", 0.0475, 0.1975, 0.4013]], "relaxed_in": "r²SCAN", "starting_structure": "a calculated one from the Alexandria database"}, "values": {"band_gap_eV": 2.39, "gap_type": "indirect", "valence_top_at": "zone-boundary point k = (0, 0.5, 1)", "conduction_bottom_at": "Γ", "least_direct_gap_eV": 2.79, "least_direct_gap_at": "near k = (0.31, 0.01, 0.26)", "band_gap_with_spin_orbit_eV": 2.39, "least_direct_gap_with_spin_orbit_eV": 2.79}, "ground_state": {"method": "r²SCAN", "program": "dft", "energy_above_hull_meV_per_atom": 45, "band_gap_eV": 1.59, "band_gap_with_spin_orbit_eV": 1.59, "magnetic_order": "none"}, "run_times": {"this_property": ["HSE06 single point with band energies, 2 runs (20 atoms): 23 s (3×3×3 k-mesh, bands at 2 k-points) and 43 s (54 k-points, bands at 3 k-points) on 16 vCPUs (Intel Xeon).", "HSE06+SOC single point with band energies (20 atoms, 3×3×3 k-mesh, bands at 2 k-points): 1.7 min on 32 vCPUs (Intel Xeon).", "Together these used 73 vCPU-minutes."]}}